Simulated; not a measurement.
{"formula": "La2CoMnO6", "space_group": "R-3", "property": "pair of antisites", "of": {"defect": "Co and Mn on each other's sites", "charge": 0}, "method": {"name": "r²SCAN+U (U = 2.3 eV on Co and 1.7 eV on Mn) supercell, relaxed in a fixed cell", "program": "dft", "known_error": "It wasn't checked against measurement; in our tests larger cells changed it by up to 0.52 eV, and may change it by more where the two atoms aren't neighbours or leave their sites."}, "notes": ["Two nearby atoms of unlike elements, from among Co, La and Mn, were exchanged in a ferromagnetic supercell of 80 atoms that repeats every 10.9 Å, and all atoms were relaxed in the fixed cell.", "Only the neutral defect was calculated, though in a crystal with a gap a charged one may cost less.", "The remaining notes are on the crystal's structure and ground state.", "In our tests on oxides, the gap in r²SCAN with a U missed measured ones by 0.5 eV on average, and was about as often too wide as too narrow.", "r²SCAN+U can choose the wrong magnetic order, or give one to a crystal that really has none."], "caution": "Some of these results are doubtful; see the notes after them.", "values": {"energy_to_exchange_two_nearby_atoms_eV": 1.08}, "structure": {"cell": {"a": 5.541, "c": 13.311}, "sites": [["La", "6c", 0, 0, 0.2511], ["Co", "3a", 0, 0, 0], ["Mn", "3b", 0, 0, 0.5], ["O", "18f", 0.0142, 0.444, 0.2481]], "relaxed_in": "r²SCAN+U (U = 2.3 eV on Co and 1.7 eV on Mn)", "starting_structure": "a calculated one from the Open Quantum Materials Database"}, "ground_state": {"method": "r²SCAN+U", "program": "dft", "energy_above_hull_meV_per_atom": 0, "magnetic_order": "ferromagnetic"}, "notes_on_the_results": {"notes": ["The cheapest pair is Co–Mn (3.89 Å), whose exchange takes 1.08 eV.", "The mean distance to the atoms that were nearest to each site goes from 2.05 to 1.99 Å with Mn on Co's site (6 O, which end at 1.87 to 2.04 Å) and from 1.91 to 1.97 Å with Co on Mn's site (6 O, which end at 1.92 to 2.10 Å).", "The exchanged atoms' moments: Mn +3.3 μB, against +2.8 on its own site; Co +2.0 μB, against +2.5 on its own site. Each is counted in a sphere whose size follows the atom's shortest bond, so part of a change can come from that. The crystal's gap in r²SCAN+U is 1.60 eV, and the swap leaves 1.0 electrons in it, about 0.4 eV above the valence band, and 2.0 empty states in it, about 1.2 eV above the valence band (from 1.0 to 1.5 eV in this cell). Further filled levels lie up to about 0.1 eV above the valence band.", "With a U, electrons can settle in several states. Those beside the swap weren't fully searched, and no start moved an electron between atoms, so a lower state may have been missed.", "A learned potential (PET-OMat) gave DFT its first guess, and found no other low minimum by pushing the atoms around this pair, leaving aside any in which it goes back. Further pairs were relaxed only with that potential, which puts Co–La (3.34 Å), Co–La (3.38 Å), La–Mn (3.31 Å) and La–Mn (3.39 Å) higher, though it can misrank them."]}, "run_times": {"this_property": ["The learned potential PET-OMat, relaxations of a supercell with an antisite pair (80 atoms, 5 defect positions): 63 s on 16 vCPUs (AMD EPYC).", "r²SCAN+U relaxation in a fixed cell, 2 runs (80 atoms, 9 k-points, spin-polarised): 1.9 min (4 steps) and 3.3 min (7 steps) on 16 vCPUs (AMD EPYC).", "r²SCAN+U single point, 3 runs (80 atoms, spin-polarised): from 1.8 min (9 k-points) to 2.1 min (16 k-points) on 16 vCPUs (AMD EPYC), summing to 5.8 min.", "r²SCAN+U single point, 2 runs (10 atoms, spin-polarised): 10 s (72 k-points) and 13 s (128 k-points) on 4 vCPUs (AMD EPYC).", "Together these used 3.3 vCPU-hours.", "Its runs, timed or not, include those on the perfect crystal."]}}